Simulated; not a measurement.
{"formula": "La7Pd2Ag2", "space_group": "Imm2", "property": "Bader charges", "method": {"name": "r²SCAN, with Bader's analysis of the density", "program": "our DFT code", "known_error": "In our tests on over 100 crystals, our DFT code's and VASP's mean charges of an element differed by 0.01 e in the median, and by about 0.3 e at most, in perchlorates, where our DFT code's match a calculation with all the electrons."}, "notes": ["Sites are numbered by element in the order of the structure's list, and are given only where an element's atoms differ by 0.05 e or more.", "A Bader charge is not an oxidation state: in a salt it's usually smaller, and in an alloy it also counts how the atoms share the space.", "Our own script averages the atoms' charges, and gives any maximum of the density on a bond between two like atoms of a non-metal or metalloid to those atoms.", "Electrons between the atoms, as in an electride, count as an atom's unless the density has a maximum there.", "The remaining notes are on the crystal's structure and ground state.", "r²SCAN can give a metal moments that are too large, or that the real one lacks, and can choose the wrong order."], "caution": "The crystal's structure or ground state is in some doubt; see the notes after the results.", "structure": {"cell": {"a": 4.032, "b": 16.458, "c": 10.257}, "sites": [["La", "2a", 0, 0, 0], ["La", "4d", 0, 0.1214, 0.3928], ["La", "4d", 0, 0.3087, 0.6009], ["La", "4d", 0, 0.3671, 0.2454], ["Pd", "4d", 0, 0.2382, 0.904], ["Ag", "2a", 0, 0, 0.6455], ["Ag", "2b", 0, 0.5, 0.7415]], "relaxed_in": "r²SCAN", "starting_structure": "a calculated one from the Alexandria database"}, "values": {"mean_charges_e": {"La": 0.96, "Pd": -1.88, "Ag": -1.49}, "charges_of_unlike_sites_e": {"La1": 0.74, "La2": 1.14, "La3": 0.82, "La4": 1.04}, "mean_basin_volumes_Å3": {"La": 29.3, "Pd": 32.6, "Ag": 35.0}}, "ground_state": {"method": "r²SCAN", "program": "our DFT code", "energy_above_hull_meV_per_atom": 41, "magnetic_order": "antiferromagnetic"}, "notes_on_the_results": {"notes": ["The remaining notes are on the crystal's structure and ground state.", "In its magnetic order, a distortion strains the crystal by up to 1.0% and shifts atoms by up to 0.06 Å, which is averaged out in the structure that is given."]}, "run_times": {"this_property": ["Our DFT code, r²SCAN single point with Bader charges (22 atoms, 225 k-points, spin-polarised): 64 min on 32 vCPUs (Intel Xeon)."]}}